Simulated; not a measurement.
{"formula": "MgHgSe2", "space_group": "Pna2_1", "property": "spin–orbit splittings at the band edges", "method": {"name": "r²SCAN with spin–orbit coupling", "program": "dft", "known_error": "In our tests on 11 semiconductors with no atom heavier than tellurium, r²SCAN's split-off energies were typically 5% under the measured ones (in Carrier and Wei, arXiv:cond-mat/0403409), while its gaps are usually too narrow, and its spin splittings have had only one test against measurement (Sakano et al., arXiv:1205.3005)."}, "notes": ["The bands, and so the gap, were made self-consistent with spin–orbit coupling, with no atom moved.", "The remaining notes are on the crystal's structure and ground state.", "The gap in r²SCAN+rVV10 is typically 20 to 30% too narrow, by our tests."], "values": {"r²SCAN_gap_without_the_coupling_eV": 1.32, "r²SCAN_gap_with_the_coupling_eV": 1.23, "valence_top_at": "Γ", "conduction_bottom_at": "Γ", "valence_split_off_energy_eV": 0.3, "valence_spin_splitting_meV": 0, "valence_spin_splitting_coefficient_α_eV_Å": "under 0.05", "conduction_spin_splitting_meV": 0, "conduction_spin_splitting_coefficient_α_eV_Å": 0.07}, "structure": {"cell": {"a": 7.405, "b": 8.5, "c": 6.979}, "sites": [["Mg", "4a", 0.084, 0.1243, 0], ["Hg", "4a", 0.0863, 0.6238, 0.0024], ["Se", "4a", 0.0766, 0.119, 0.3673], ["Se", "4a", 0.0884, 0.6323, 0.3841]], "relaxed_in": "r²SCAN+rVV10", "starting_structure": "a calculated one from the Alexandria database"}, "ground_state": {"method": "r²SCAN+rVV10", "program": "dft", "energy_above_hull_meV_per_atom": 37, "magnetic_order": "none"}, "notes_on_the_results": {"notes": ["Without the coupling, the valence edge at Γ has three levels within 61 meV. With it, the second pair of levels there lies 31 meV lower than the first, and the third 318 meV lower. That fits one threefold level which the crystal field has split, with a split-off energy of 299 meV, though the levels' orbitals weren't examined.", "Without the coupling, the conduction edge isn't a threefold level that lies clear of the other bands, so it gets no split-off energy.", "Spins at the valence edge: the band's two branches lie within 1 meV of each other. Near Γ they have no splitting that is linear in k, or one with a coefficient under 0.05 eV Å. The fit gives about 0.047, which is too small to be resolved here.", "Spins at the conduction edge: the band's two branches lie within 1 meV of each other. Near Γ they part by 2αk, with a linear coefficient α of 0.07 eV Å along [0 1 0], under 0.05 along [1 0 0], and next to nothing at right angles to both. The spins circle round the point at right angles to k, in Rashba's pattern. Their component along any one axis makes up at most 77% of their squared length, with each direction of k weighted by its splitting squared. Rashba's pattern makes up 92% of the spins' squared length, with the same weights."]}, "run_times": {"this_property": ["r²SCAN single point, 2 runs (16 atoms): 16 s (24 k-points) and 42 s (96 k-points) on 4 vCPUs (AMD EPYC).", "r²SCAN single point with band energies (16 atoms, 24 k-points, bands at 54 k-points): 15 s on 16 vCPUs (AMD EPYC).", "r²SCAN single point with band energies (16 atoms, 24 k-points, bands at 4 k-points): 19 s on 4 vCPUs (AMD EPYC).", "r²SCAN+SOC single point with band energies (16 atoms, 24 k-points, with a search for the band edges over many further k-points): 2.3 min on 16 vCPUs (AMD EPYC).", "Together these used 46 vCPU-minutes."]}}